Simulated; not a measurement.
{"formula": "BaRh2Si9", "space_group": "C2/c", "property": "surface energy and band edges", "of": {"face": "(0 2 1)", "termination": "Si, with BaRh at 0.50 Å beneath it as cut"}, "method": {"name": "r²SCAN on a slab, with HSE06 for the band edges that are marked so", "program": "dft", "known_error": "In our tests on ten faces, ionisation energies were on average 0.4 eV off in HSE06 and 0.8 in r²SCAN, and up to 1.1 and 1.7 too low (MgO), and seven faces' affinities 0.3 and 0.4 eV off on average, and up to 0.9 and 1.2; the surface energy is untested."}, "notes": ["The band edges given are the crystal's own.", "Broken Si–Si bonds may be left dangling, and a face that rebonds can have a far lower energy and other band edges.", "The surface stress is rough: in our test on one face of a metal, it went from 0.8 to 1.9 N/m with the mesh and the thickness.", "The slab is bare and stoichiometric. A learned potential (PET-OMat) chose its cut and starting positions, from which r²SCAN relaxed it, with its middle held. A reconstruction may have been missed.", "The remaining notes are on the crystal's structure and ground state.", "In an intermetallic compound, boride, carbide or silicide of a transition metal, the gap in r²SCAN can be too wide as well as too narrow."], "caution": "Some of these results are doubtful; see the notes after them.", "values": {"surface_energy_J_per_m2": 1.25, "ionisation_energy_eV": 3.97, "electron_affinity_eV": 3.83, "ionisation_energy_hse06_eV": 4.09, "electron_affinity_hse06_eV": 3.76, "work_function_eV": 3.81, "gap_at_face_eV": 0.0, "tensile_surface_stress_averaged_over_directions_N_per_m": 0.6, "outer_atoms_move_out_from_slab_middle_A": {"Si": -0.51}}, "structure": {"cell": {"a": 6.235, "b": 21.366, "c": 6.249, "beta": 90.36}, "sites": [["Ba", "4e", 0, 0.1869, 0.25], ["Rh", "4e", 0, 0.569, 0.25], ["Rh", "4e", 0, 0.9318, 0.25], ["Si", "4e", 0, 0.7504, 0.25], ["Si", "8f", 0.0006, 0.3402, 0.5248], ["Si", "8f", 0.1264, 0.0435, 0.1113], ["Si", "8f", 0.128, 0.4555, 0.3889], ["Si", "8f", 0.2267, 0.159, 0.7528]], "relaxed_in": "r²SCAN", "starting_structure": "a calculated one from the Materials Project", "slab": {"atoms": 72, "thickness_A": 16.2, "surface_cell": {"a": 6.24, "b": 12.75, "gamma": 76.0}}}, "ground_state": {"method": "r²SCAN", "program": "dft", "energy_above_hull_meV_per_atom": 11, "magnetic_order": "none"}, "notes_on_the_results": {"notes": ["The face has states of its own at the Fermi level. Moments or a larger reconstruction could open a gap and lower the energy.", "The band edges in HSE06 rest on its gap for the crystal, of 0.34 eV. In our tests on eight semiconductors of Ru or Ir, HSE06's gaps were 0.3 eV wider than measured on average, and r²SCAN's were the nearer in six.", "HSE06 was run on a mesh that is coarse for a slab with no gap, so its band edges are less sure.", "The cut breaks 18.1 Ba–Si (3.28 to 3.49 Å), 7.8 Rh–Si (2.40 to 2.45 Å) and 2.6 Si–Si (2.39 Å) bonds per nm², besides 3.9 Si–Si (2.80 to 2.81 Å) contacts, for the two new faces together.", "Another cut of this face gives 1.21 J/m²."]}, "run_times": {"this_property": ["The learned potential PET-OMat, first guess at the structure, which DFT may not use (24 atoms): 12 s on 4 vCPUs (AMD EPYC).", "The learned potential PET-OMat, screening and relaxations of candidate slabs, 3 runs (at most 128 atoms): from 2.2 min (1 face) to 8.3 min (15 faces) on 16 vCPUs (AMD EPYC), summing to 13 min.", "r²SCAN relaxation in a fixed cell, 17 runs (cell with vacuum): from 29 s (48 atoms, 9 k-points, 6 steps) to 2.7 min (96 atoms, 25 k-points, 6 steps) on 16 vCPUs (AMD EPYC), summing to 19 min.", "r²SCAN single point, 26 runs: from 13 s (48 atoms, 9 k-points, cell with vacuum) to 3.4 min (96 atoms, 49 k-points, cell with vacuum) on 16 vCPUs (AMD EPYC), summing to 27 min.", "HSE06 single point with band energies, 3 runs (24 atoms, 36 k-points): from 28 s (bands at 5 k-points) to 38 s (bands at 10 k-points) on 32 vCPUs (AMD EPYC), summing to 1.7 min.", "r²SCAN single point with band energies, 2 runs (24 atoms, bands at 1 k-point): 19 s (36 k-points) and 23 s (48 k-points) on 4 vCPUs (AMD EPYC).", "r²SCAN single point with band energies, 2 runs (72 atoms, bands at 17 k-points, cell with vacuum): 66 s (15 k-points) and 3.0 min (45 k-points) on 16 vCPUs (AMD EPYC).", "HSE06 single point, 6 runs (48 atoms, cell with vacuum): from 1.9 min (6 k-points) to 2.7 min (8 k-points) on 16 vCPUs (AMD EPYC), summing to 14 min.", "Together these used 22 vCPU-hours.", "These runs were for 7 cuts of its faces together."]}}